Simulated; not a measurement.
{"formula": "Ti2VPt", "space_group": "Ama2", "property": "Bader charges", "method": {"name": "r²SCAN, with Bader's analysis of the density", "program": "our DFT code", "known_error": "In our tests on over 100 crystals, our DFT code's and VASP's mean charges of an element differed by 0.01 e in the median, and by about 0.3 e at most, in perchlorates, where our DFT code's match a calculation with all the electrons."}, "notes": ["Sites are numbered by element in the order of the structure's list, and are given only where an element's atoms differ by 0.05 e or more.", "A Bader charge is not an oxidation state: in a salt it's usually smaller, and in an alloy it also counts how the atoms share the space.", "Our own script averages the atoms' charges, and gives any maximum of the density on a bond between two like atoms of a non-metal or metalloid to those atoms.", "Electrons between the atoms, as in an electride, count as an atom's unless the density has a maximum there.", "The values leave out spin–orbit coupling.", "The remaining notes are on the crystal's structure and ground state.", "r²SCAN can give a metal moments that are too large, or that the real one lacks, and can choose the wrong order."], "structure": {"cell": {"a": 4.947, "b": 7.007, "c": 7.002}, "sites": [["Ti", "4a", 0, 0, 0], ["Ti", "4b", 0.25, 0.1248, 0.3802], ["V", "4b", 0.25, 0.3774, 0.129], ["Pt", "4b", 0.25, 0.252, 0.752]], "relaxed_in": "r²SCAN", "starting_structure": "a calculated one from the Open Quantum Materials Database"}, "values": {"mean_charges_e": {"Ti": 1.07, "V": 0.46, "Pt": -2.6}, "charges_of_unlike_sites_e": {"Ti1": 1.01, "Ti2": 1.13}, "mean_basin_volumes_Å3": {"Ti": 11.0, "V": 13.0, "Pt": 25.8}}, "ground_state": {"method": "r²SCAN", "program": "our DFT code", "energy_above_hull_meV_per_atom": 0, "magnetic_order": "antiferromagnetic"}, "run_times": {"this_property": ["Our DFT code, r²SCAN single point with Bader charges (16 atoms, 350 k-points, spin-polarised): 74 s on 16 vCPUs (AMD EPYC)."]}}